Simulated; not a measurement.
{"formula": "Y3CuSn3", "space_group": "C2/m", "property": "electric field gradients and quadrupole couplings", "method": {"name": "r²SCAN", "program": "dft", "known_error": "In our tests on 74 crystals, 83 quadrupole couplings of various elements lay typically 10% from the measured ones, and within 25% four times in five, though small ones can be far off."}, "notes": ["The gradients are for atoms at rest. Vzz is the tensor's principal value of largest size. A coupling is the size of eQVzz/h, for the isotope's tabulated quadrupole moment Q (Stone, IAEA, INDC(NDS)-0833, 2021). A site's number counts its element's sites in the structure's order.", "Spin–orbit coupling is left out, which can move the gradients at and beside Sn. In our tests it moved some heavy elements' by next to nothing, and Bi's in Bi₂Se₃ by over half."], "values": {"sites": {"Y1": {"Vzz_1e21_V_per_m2": 3.1, "asymmetry": 0.09}, "Y2": {"Vzz_1e21_V_per_m2": 1.05, "asymmetry": 0.28}, "Y3": {"Vzz_1e21_V_per_m2": 2.17, "asymmetry": 0.61}, "Cu": {"Vzz_1e21_V_per_m2": 1.16, "asymmetry": 0.19, "Vzz_axis": "at 82° to its shortest bond (to Sn)", "isotope": "63Cu", "quadrupole_coupling_size_MHz": 6.19, "highest_NQR_line_MHz": 3.11}, "Sn1": {"Vzz_1e21_V_per_m2": 16.5, "asymmetry": 0.3}, "Sn2": {"Vzz_1e21_V_per_m2": -13.5, "asymmetry": 0.33}, "Sn3": {"Vzz_1e21_V_per_m2": 13.4, "asymmetry": 0.57}}}, "structure": {"cell": {"a": 11.203, "b": 4.461, "c": 14.808, "beta": 109.61}, "sites": [["Y", "4i", 0.0305, 0, 0.3842], ["Y", "4i", 0.0964, 0, 0.9211], ["Y", "4i", 0.2393, 0, 0.2298], ["Cu", "4i", 0.2675, 0, 0.6091], ["Sn", "4i", 0.3536, 0, 0.4536], ["Sn", "4i", 0.3693, 0, 0.9235], ["Sn", "4i", 0.4743, 0, 0.7633]], "relaxed_in": "r²SCAN", "starting_structure": "a calculated one from the Alexandria database"}, "ground_state": {"method": "r²SCAN", "program": "dft", "energy_above_hull_meV_per_atom": 41, "magnetic_order": "none"}, "notes_on_the_results": {"notes": ["By Löwdin's projections, Cu's d orbitals hold 9.73 electrons, and dxy + dx²−y² − (dxz + dyz)/2 − dz² is −0.02, with z along the axis of Vzz. These counts move charge from anions to cations, so they compare only between sites with like neighbours, and to about 0.03 electron. A positive imbalance makes Vzz more positive, but uneven p orbitals, which aren't counted, often outweigh it.", "At Y1, Y2, Y3, Sn1, Sn2 and Sn3, a coarser mesh of k-points may change the gradient by up to a quarter, or by 0.04 × 10²¹ V/m² where it is small."]}, "run_times": {"this_property": ["r²SCAN single point with electric field gradients, 2 runs (14 atoms): 21 s (288 k-points) and 24 s (576 k-points) on 16 vCPUs (AMD EPYC).", "r²SCAN single point (14 atoms, 288 k-points): 29 s on 16 vCPUs (AMD EPYC).", "Together these used 20 vCPU-minutes."]}}